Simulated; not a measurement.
{"property": "capture of carriers at a defect's level", "host": "α-Al₂O₃", "formula": "Al2O3", "space_group": "R-3c", "defect": "Br on a site of O", "symbol": "Br_O", "level": "(+3/+2)", "series": ["Capture at the levels of Br_O in α-Al₂O₃", "Capture at the (+3/+2) level of Br_O in α-Al₂O₃, alone and with a neighbouring defect", "Capture at the (+3/+2) level of defects on a site of O in α-Al₂O₃", "Capture at the (+3/+2) level of Br on an anion's site, in several hosts"], "method": "Every value is calculated by DFT, and not measured, in our plane-wave PAW DFT code. Each is under its method's name: the screened hybrid HSE06; DD-r²SCAN, which is r²SCAN with a share of 1/ε∞ = 0.322 of unscreened exact exchange; the middle-range hybrid HISS; or plain r²SCAN, whose gap is too narrow. The cell has 190 sites, on r²SCAN's lattice, with one mean-value k-point and smooth cutoffs centred on 510 eV (HSE06 and HISS) and 540 eV (DD-r²SCAN and r²SCAN). Each charge's start came from a search of many sites, shapes and spins in r²SCAN and HSE06. HSE06 relaxed those starts. To find two states that a downhill path joins, one charge's structure is then given the other charge and relaxed. Each method relaxed both states at those spins, and followed each along the line through the minima, with closed shells kept unpolarised. Lower electronic states were searched for at both minima's structures, and not at the other points. The points take a looser SCF tolerance than the default, which moved a test's energy by under 0.2 meV. Where the carrier leaves its orbital on the defect, the difference of the two curves is extended as a straight line. Levels have Kumagai and Oba's correction (Phys. Rev. B 89, 195205), and count from that method's own band edges. The ions beyond the cell are added, as a second vibration that a point charge displaces, to the relaxation energies, Huang–Rhys factors, light, barriers and cross-sections. Cross-sections follow Alkauskas, Yan and Van de Walle (Phys. Rev. B 90, 075202), on each method's anharmonic curves. All take HSE06's electron–phonon coupling with the bands within 26 meV of the edge, uncorrected for the cell's charge, and a point charge's Sommerfeld factor at HSE06's harmonic mean mass. That analysis is by our own code. There is no spin–orbit coupling, dispersion term, vibrational entropy or narrowing of the gap by vibrations.", "lab_check": {"result": "This kind missed most of the marks that were set before it was compared with measurements. Only its levels passed. The figures are HSE06's, mostly for Si, Ge and GaN, and no gate oxide or silicon nitride was checked.", "levels": "Passed in HSE06 and DD-r²SCAN, and missed in the other two. 55 of 57 were found, and missed by 0.13 eV on average (10% of the gap), and by up to 0.67. DD-r²SCAN's missed by 0.13, HISS's by 0.18 and r²SCAN's by 0.28. Differences within a host missed by 0.14 eV, which is 90% of their mean size, though those over 0.2 eV had the right sign in 93% of pairs. The only three in oxides (Ga₂O₃ and ZnO) were all about 0.4 eV too shallow (34 to 71% of their depth). HSE06's gaps of GaN and AlN are 8% too narrow, and the other hybrids' 5 to 16% too wide. Oxides' gaps may be further off.", "relaxation_energies": "Missed. 20 were too large by 0.17 eV on average (53% of the measured mean), as an offset and not a factor, and the other hybrids' were larger still. In GaN about 0.07 eV of that comes from how the measured ones are defined. Changes within a host were good to 28%, and those over 0.1 eV had the right sign in 96% of pairs. Ten phonon energies were 37% too low, largely as they leave out the ions beyond the cell.", "light": "Missed. All 16 energies were too low, by 0.45 eV on average (17%; DD-r²SCAN's missed by 12% and HISS's by 11%) and by up to 1.3 in ZnO, though changes over 0.2 eV within a host all had the right sign. Ten widths in GaN were within 11% on average, but their order was unreliable.", "cross_sections": "Missed badly. 30 of 44 got a value. The 16 that release under three times their relaxation energy were off by a median factor of 10, and by up to 10⁵. The other 14 were off by a median factor of about 6,000, and by up to 10¹⁰ or more, nearly all too low, as were all 7 at attractive centres.", "barriers": "Missed. The cross-sections' own had a value for only 11, which missed by 0.02 eV on average, or as much as their size. Of the 16 classical barriers on the curves, 8 were under 0.1 eV, and the rest were 0.12 to 2.3 eV. So a high barrier or a small cross-section here doesn't show that the real capture is slow."}, "known_error": "A random sample, of 69 levels of 25 defects, was repeated in HSE06 in a cell about twice as large, at one k-point. In gaps over 2 eV the levels moved by 0.3% of the gap on average, the relaxation energies by 1.5% of their mean and the barriers by 5% of theirs. In narrower gaps those were 1.3%, 7% and 27%, the last mostly in a few cases. Cross-sections typically moved under twofold, but at worst by over 10⁵ (in Ge). By the later, fuller set of those repeats, about one in nine distances between the minima, and one in seven Huang–Rhys factors, moved by 10% or more. Searching 26 crossings in all coordinates changed their barriers by about 20% of their mean, and lowered 5 by over 0.1 eV. In a small cell, VASP's HSE06 repeated 172 sums of the two relaxation energies to 0.3% of their mean in the wider gaps, and to 0.5% in the narrower. In one more it ended in another electronic state, and was 55% higher. A barrier that rests on an extended curve is rough. Searching 47 defects again, with three times the random moves, found a state that was over 0.1 eV lower at 5 of their 154 stable charges (3%), all in oxides.", "definitions": "Q is the mass-weighted distance along the straight line from the higher charge's minimum (x = 0) to the lower's (x = 1). A charge's relaxation energy is its energy at the other's structure above its own minimum. Its phonon energy is from the cell's curvature along Q about that minimum, and its Huang–Rhys factor counts the phonons in its relaxation. A barrier on the curves is the least classical energy at which the two states meet, with the carrier at its band's edge. Tunnelling or a crossing off the line can make a real activation energy far lower, and a repulsive centre's field adds to it. Marcus's is (released − λ)²/4λ, for the mean relaxation energy λ, where the two are within twofold. A capture is inverted if it releases more than the final charge's relaxation energy. Light's energies are vertical ones, between the level and that band's edge. They're given where they lie in the gap and both charges keep the carrier on the defect, and don't show that it glows. A width is at half height, for a Gaussian. It takes one vibration along the line for all those in the cell, and so is narrower than they would give wherever soft and stiff ones both take part. A cross-section is for direct capture by many phonons alone, into one final structure, and is the coefficient over √(3kT/m), with the density-of-states mass. It leaves out capture through excited or hydrogen-like states, other vibrations, Auger capture and light, so a real one can be far larger. The carrier is taken to be in its band, though many oxides trap holes by themselves. A host's atom between the sites, with an empty site beside it, has sometimes just swung aside by about 1 Å, with its bonds whole. A small v is a vacancy.", "notes_with_values_in_HSE06_unless_they_name_another_method": ["Some of these results are doubtful; see the notes after them."], "band_gap_eV": {"HSE06": 8.11, "DD-r²SCAN": 10.15, "HISS": 9.45, "r²SCAN": 7.15}, "level_above_valence_band_eV": {"HSE06": 0.65, "DD-r²SCAN": 1.7, "HISS": 1.15, "r²SCAN": -0.03}, "distance_between_the_minima_u½Å": {"HSE06": 2.03, "DD-r²SCAN": 2.2, "HISS": 2.19, "r²SCAN": 1.76}, "longest_move_of_an_atom_Å": {"HSE06": 0.18, "DD-r²SCAN": 0.21, "HISS": 0.21, "r²SCAN": 0.15}, "part_of_each_relaxation_energy_from_ions_beyond_the_cell_eV": 0.39, "states": [{"charge": 3, "net_spin_μB": 2, "structure_in_HSE06": "One Al lies between the sites, with 6 O at 1.80 to 2.07 Å. One Br lies 0.33 Å from a 4-fold site of O, with 4 Al at 2.26 to 2.92 Å and 8 O at 2.48 to 2.90 Å. A 6-fold site of Al is empty, 1.55 Å from the Al and 1.64 Å from the Br. Those two atoms are 2.92 Å apart. Only an atom's twelve nearest neighbours are counted, and others may be as near as the last.", "relaxation_is_a_rough_one_from_an_extended_curve_in": "r²SCAN", "relaxation_energy_eV": {"HSE06": 1.21, "DD-r²SCAN": 1.55, "HISS": 1.5, "r²SCAN": 0.87}, "phonon_energy_meV": {"HSE06": 44, "DD-r²SCAN": 46, "HISS": 46, "r²SCAN": 40}, "Huang_Rhys_factor": {"HSE06": 22.0, "DD-r²SCAN": 29.0, "HISS": 28.0, "r²SCAN": 16.0}}, {"charge": 2, "net_spin_μB": 1, "structure_in_HSE06": "One Al lies between the sites, with 6 O at 1.80 to 2.08 Å. One Br lies on a 4-fold site of O, with 3 Al at 2.22 to 2.32 Å and 5 O at 2.53 to 2.73 Å. A 6-fold site of Al is empty, 1.54 Å from the Al and 1.70 Å from the Br. Those two atoms are 2.93 Å apart.", "relaxation_energy_eV": {"HSE06": 1.32, "DD-r²SCAN": 1.71, "HISS": 1.69, "r²SCAN": 0.98}, "phonon_energy_meV": {"HSE06": 49, "DD-r²SCAN": 50, "HISS": 50, "r²SCAN": 44}, "Huang_Rhys_factor": {"HSE06": 23.0, "DD-r²SCAN": 30.0, "HISS": 30.0, "r²SCAN": 17.0}}], "electron_capture": {"reaction": "Br_O(+3) + e⁻ → Br_O(+2)", "centre": "attractive", "energy_released_eV": {"HSE06": 7.47, "DD-r²SCAN": 8.45, "HISS": 8.3, "r²SCAN": 7.18}, "barrier_rests_on_an_extended_curve_in": "HSE06, DD-r²SCAN, HISS and r²SCAN", "barrier_on_the_curves_eV": {"HSE06": "over 2.5", "DD-r²SCAN": "over 2.5", "HISS": "over 2.5", "r²SCAN": "over 2.5"}, "Marcus's_barrier_eV": {"HSE06": "over 2.5", "DD-r²SCAN": "over 2.5", "HISS": "over 2.5", "r²SCAN": "over 2.5"}, "emitted_light_eV": {"HSE06": 6.14, "DD-r²SCAN": 6.74, "HISS": 6.6, "r²SCAN": 6.2}, "its_width_at_0_K_eV": {"HSE06": 0.59, "DD-r²SCAN": 0.75, "HISS": 0.75, "r²SCAN": 0.6}, "absorbed_light_that_frees_the_carrier_eV": {"DD-r²SCAN": 10.0}, "doubts_on_the_cross_section": "In HSE06 the capture releases over three times its relaxation energy, where one vibration gives far too little, and other routes usually take over. An attractive centre often captures much faster through its hydrogen-like states.", "direct_multiphonon_cross_section_at_300_K_cm²": {"HSE06": "under 1e-24", "DD-r²SCAN": "under 1e-24", "HISS": "under 1e-24", "r²SCAN": "under 1e-24"}, "in_HSE06": {"coupling_eV_per_u½Å": 0.019, "coupling_taken_at": "Br_O(+2)", "Sommerfeld_factor_at_300_K": 30.0}}, "hole_capture": {"reaction": "Br_O(+2) + h⁺ → Br_O(+3)", "centre": "repulsive", "energy_released_eV": {"HSE06": 0.65, "DD-r²SCAN": 1.7, "HISS": 1.15, "r²SCAN": -0.03}, "barrier_rests_on_an_extended_curve_in": "DD-r²SCAN", "barrier_on_the_curves_eV": {"HSE06": 0.09, "DD-r²SCAN": 0.01, "HISS": 0.03}, "Marcus's_barrier_eV": {"HSE06": 0.08, "DD-r²SCAN": 0.0, "HISS": 0.03, "r²SCAN": 0.25}, "emitted_light_eV": {"DD-r²SCAN": 0.15}, "absorbed_light_that_frees_the_carrier_eV": {"HSE06": 1.97, "DD-r²SCAN": 3.41, "HISS": 2.84, "r²SCAN": 0.95}, "doubts_on_the_cross_section": "A point charge overstates the repulsion of so heavy or weakly screened a carrier.", "direct_multiphonon_cross_section_at_300_K_cm²": {"HSE06": 4.7e-23, "DD-r²SCAN": 6.1e-22, "HISS": 3.1e-22, "r²SCAN": "under 1e-24"}, "its_range_among_the_hybrids_in_decades": 1.1, "in_HSE06": {"coupling_eV_per_u½Å": 0.0031, "coupling_taken_at": "Br_O(+3)", "Sommerfeld_factor_at_300_K": 5.9e-06, "coefficient_at_300_K_cm³_per_s": 3.8e-16, "cross_section_cm²": {"150 K": "under 1e-24", "450 K": 3.6e-22}, "its_activation_energy_near_300_K_eV": 0.14}}, "agreement_between_methods": {"the_level_lies": {"in the gap's lower half": "HSE06, DD-r²SCAN and HISS", "outside the gap": "r²SCAN"}, "the_lower_barrier_on_the_curves_is": {"the hole's": "HSE06, DD-r²SCAN, HISS and r²SCAN"}, "the_electron's_capture_is": {"inverted": "HSE06, DD-r²SCAN, HISS and r²SCAN"}, "the_hole's_capture_is": {"not inverted": "HSE06, HISS and r²SCAN", "inverted": "DD-r²SCAN"}, "range_of_λ_among_the_hybrids_as_percent_of_its_mean": 24}, "atoms_in_HSE06": {"orbital_that_takes_the_carrier": "By Löwdin's projections at x = 0.5 and one k-point, which can make like atoms differ, it has 58% on O8 (mostly p), 16% on O11 (mostly p) and 7% on Br1 (mostly p), and 4% on the half of the atoms that is furthest from the defect.", "bonds_and_near_distances_that_change_most_Å_from_+3_to_+2": ["O8–O11 2.34 → 2.57", "O8–Al3 2.118 → 1.923", "Al5–O10 1.938 → 2.091", "Al5–O8 1.931 → 1.805", "O11–Al7 2.048 → 1.946", "O9–Al3 1.818 → 1.911", "Al6–O8 1.846 → 1.774"], "columns": "atom | place at x = 0, in Å from the defect's middle | move to x = 1, in Å | moments at x = 0 and 1, in μB | Bader charges likewise", "nearest_atoms": ["Al1 | 0.39 -0.02 1.40 | 0.00 0.00 -0.01 | 0.00 0.00 | 2.58 2.58", "Br1 | -0.80 0.02 -1.26 | -0.10 -0.04 0.02 | 0.21 0.17 | -0.63 -0.67", "O1 | 2.05 -0.08 0.70 | 0.01 -0.02 0.03 | 0.01 0.00 | -1.72 -1.72", "O2 | -0.34 1.54 0.81 | 0.00 -0.01 0.00 | 0.00 0.00 | -1.72 -1.73", "O3 | -0.55 -1.48 0.85 | 0.00 -0.01 0.01 | 0.00 0.00 | -1.72 -1.72", "O4 | 1.11 -1.34 2.76 | 0.00 -0.01 0.01 | 0.00 0.00 | -1.73 -1.74", "O5 | -1.12 0.07 2.79 | 0.00 0.00 0.01 | 0.00 0.00 | -1.74 -1.74", "O6 | 1.24 1.28 2.77 | 0.00 0.00 0.00 | 0.00 0.00 | -1.73 -1.73", "O7 | 1.25 -1.29 -1.74 | -0.02 -0.02 0.05 | 0.63 0.60 | -1.14 -1.17", "Al2 | -2.15 -1.62 -0.48 | -0.04 -0.03 -0.01 | 0.01 0.00 | 2.57 2.56", "Al3 | 0.53 0.02 -3.15 | 0.05 0.08 0.15 | 0.01 0.01 | 2.57 2.57", "O8 | 1.21 1.48 -1.77 | 0.01 -0.12 0.08 | 0.67 0.01 | -1.10 -1.68", "Al4 | -2.10 1.56 -2.46 | 0.01 0.00 -0.01 | 0.02 0.01 | 2.57 2.57", "Al5 | 0.40 2.78 -0.60 | 0.06 -0.13 -0.09 | 0.01 0.00 | 2.59 2.59", "O9 | -0.33 -1.49 -3.70 | 0.02 0.03 0.03 | 0.00 0.00 | -1.72 -1.71", "Al6 | 2.95 1.39 -2.36 | -0.09 0.02 0.02 | 0.01 0.00 | 2.59 2.59", "O10 | -0.34 4.02 0.70 | 0.01 -0.01 0.00 | 0.00 0.00 | -1.72 -1.72", "O11 | 2.06 2.63 -3.62 | 0.06 0.04 -0.10 | 0.18 0.00 | -1.58 -1.72", "Al7 | 2.83 1.35 -5.02 | 0.00 0.03 0.02 | 0.00 0.00 | 2.59 2.59"]}, "curves_in_HSE06": {"columns": "x | Q in u½Å | the cell's energy in eV above its own minimum, of Br_O(+3) | of Br_O(+2). Brackets mark a point that the curve leaves out, as one charge's electrons are changing their state there or before it, and a dash one that wasn't obtained.", "points": ["-1.58 | -3.21 | 2.613 | –", "-1.18 | -2.39 | 1.409 | –", "-0.78 | -1.58 | 0.607 | (2.187)", "-0.39 | -0.79 | 0.147 | 1.448", "0.00 | 0.00 | 0.000 | 0.930", "0.25 | 0.51 | 0.059 | 0.593", "0.50 | 1.01 | 0.229 | 0.279", "0.75 | 1.52 | 0.493 | 0.072", "1.00 | 2.03 | 0.813 | 0.000", "1.35 | 2.74 | (1.228) | 0.148", "1.70 | 3.45 | – | 0.611", "2.05 | 4.16 | – | 1.414", "2.41 | 4.88 | – | 2.618"]}, "host_crystal": {"primitive_cell_Å": ["-4.7596 0.0000 0.0000", "2.3798 -4.1219 0.0000", "-2.3798 1.3740 4.3321"], "supercell_matrix": [[-2, -3, -1], [0, 2, -1], [3, 0, -1]], "nearest_image_Å": 12.7, "means_over_directions_in_r²SCAN": {"optical_permittivity": 3.1, "static_permittivity": 10.1, "mean_longitudinal_optical_phonon_meV": 108}, "masses_of_one_band_and_valley_in_HSE06": {"electron": {"density_of_states": 0.38, "harmonic_mean": 0.38}, "hole": {"density_of_states": 2.1, "harmonic_mean": 0.9}}}, "notes_on_the_results": {"notes_with_values_in_HSE06_unless_they_name_another_method": ["Br_O(+3) is never the lowest charge (a negative U), by at least 0.73 eV: +5 and +1 are equal at 0.93 eV from the valence band's edge.", "In the search for starts Br_O(+3) had another spin within 0.1 eV, so its spin is undecided.", "Br_O(+2) is never the lowest charge (a negative U), by at least 0.45 eV: +5 and +1 are equal at 0.93 eV from the valence band's edge.", "When the lowest Br_O(+3) was given an electron, it relaxed to a state 0.08 eV above the lowest Br_O(+2).", "In HSE06 the carrier moves to other atoms on the way to the conduction band, and the curves follow it. Its first orbital might give a lower barrier.", "In r²SCAN the level lies outside the gap, so one of the two charges would give up its carrier to a band."]}, "run_times": ["HSE06 relaxation and search for lower electronic states in our DFT code, 4 runs (190 atoms): 20 to 34 s each on one H200.", "HSE06 in our DFT code: both charges' relaxations, the points of both curves, and the searches for lower electronic states (190 atoms): 160 s on one H200.", "HSE06 relaxation of the perfect supercell, and band edges in the primitive cell, in our DFT code (190 atoms): 22 s on one H200.", "HSE06 electron–phonon couplings with the band edges in our DFT code (190 atoms): 147 s on one H200.", "DD-r²SCAN in our DFT code: both charges' relaxations, the points of both curves, and the searches for lower electronic states (190 atoms): 227 s on one H200.", "DD-r²SCAN relaxation of the perfect supercell, and band edges in the primitive cell, in our DFT code (190 atoms): 14 s on one H200.", "HISS in our DFT code: both charges' relaxations, the points of both curves, and the searches for lower electronic states (190 atoms): 214 s on one H200.", "HISS relaxation of the perfect supercell, and band edges in the primitive cell, in our DFT code (190 atoms): 28 s on one H200.", "r²SCAN in our DFT code: both charges' relaxations, the points of both curves, and the searches for lower electronic states (190 atoms): 538 s on 32 vCPUs (AMD EPYC).", "r²SCAN relaxation of the perfect supercell, and band edges in the primitive cell, in our DFT code (190 atoms): 12 s on 32 vCPUs (AMD EPYC)."]}